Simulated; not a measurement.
{"formula": "Ca2Mg3Ni2", "space_group": "C2/m", "property": "plasma frequency and Fermi velocity", "method": {"name": "r²SCAN", "program": "The DFT code and BoltzTraP2 26.3.1", "known_error": "In our tests on 28 metals, its plasma frequencies missed the measured ones by 13% in the median and were mostly too high, most of all in the magnets Fe and FeSn, at 1.7 and 2.6 times the measured."}, "notes": ["BoltzTraP2 interpolated the bands from 8251 irreducible k-points. The sums over the Fermi surface are at 300 K, without spin–orbit coupling. The plasma frequency is Drude's, unscreened. All electrons are taken to have one mean free path λ, which isn't calculated. Correlations that make electrons heavier are left out."], "structure": {"cell": {"a": 10.425, "b": 4.165, "c": 7.586, "beta": 114.38}, "sites": [["Ca", "4i", 0.355, 0, 0.2105], ["Mg", "2a", 0, 0, 0], ["Mg", "4i", 0.1411, 0, 0.4366], ["Ni", "4i", 0.3647, 0, 0.7984]], "relaxed_in": "r²SCAN", "starting_structure": "a calculated one from the Alexandria database"}, "values": {"plasma_frequency_eV": 4.36, "rms_fermi_velocity_1e5_m_per_s": 5.24, "resistivity_times_mean_free_path_1e-16_ohm_m2": 14.4, "lowest_plasma_frequency_eV": 4.06, "highest_plasma_frequency_eV": 4.52, "resistivity_times_mean_free_path_along_best_axis_1e-16_ohm_m2": 13.4, "resistivity_times_mean_free_path_along_worst_axis_1e-16_ohm_m2": 16.9}, "ground_state": {"method": "r²SCAN", "program": "dft", "energy_above_hull_meV_per_atom": 55, "magnetic_order": "none"}, "notes_on_the_results": {"notes": ["The plasma frequency is 4.52 eV along b, 4.48 at 10° from [101] and 4.06 at 9° from [10−1], with a root mean square of 4.36. On their own k-mesh, these sums have 0.57 states per eV and atom at the Fermi level.", "The resistivity times λ is 16.9 × 10⁻¹⁶ Ω m² at 7° from [10−1] and 13.4 across that direction, with a harmonic mean of 14.4."]}, "run_times": {"this_property": ["r²SCAN single point with band energies, 13 runs (7 atoms, 288 k-points): from 11 s (bands at 137 k-points) to 24 s (bands at 2,063 k-points) on 16 vCPUs (AMD EPYC), summing to 3.5 min.", "BoltzTraP2, band interpolation and Boltzmann transport, 4 runs (7 atoms): from 4 s (5 bands, 137 irreducible k-points) to 36 s (5 bands, 2,921 irreducible k-points) on 4 vCPUs (AMD EPYC), summing to 54 s.", "BoltzTraP2, band interpolation and Boltzmann transport (7 atoms, 5 bands, 8,251 irreducible k-points): 2.8 min on 32 vCPUs (AMD EPYC).", "Together these used 2.5 vCPU-hours."]}}